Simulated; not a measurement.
{"formula": "NaLuCl4", "space_group": "Pbcn", "property": "band gap", "method": {"name": "HSE06, without phonons or spin–orbit coupling, but for the values that name the coupling", "program": "dft"}, "notes": ["HSE06's band edges were sought on its k-mesh, at points where the ground state's bands lie at or near their edges, and where its own levels pointed to a narrower gap. So a place that symmetry doesn't fix is usually taken from those bands, and is only rough.", "Coordinates of k are in the reciprocal axes of the conventional cell."], "structure": {"cell": {"a": 6.1, "b": 15.686, "c": 6.531}, "sites": [["Na", "4c", 0, 0.181, 0.25], ["Lu", "4c", 0, 0.4271, 0.25], ["Cl", "8d", 0.2371, 0.4495, 0.5766], ["Cl", "8d", 0.2437, 0.3162, 0.0969]], "relaxed_in": "r²SCAN+rVV10", "starting_structure": "a calculated one from the Materials Project"}, "values": {"band_gap_eV": 6.45, "gap_type": "indirect", "valence_top_at": "Γ", "conduction_bottom_at": "near k = (0.03, 0.08, 0.46)", "least_direct_gap_eV": 6.51, "least_direct_gap_at": "near k = (0, 0, 0.42)", "band_gap_with_spin_orbit_eV": 6.43}, "ground_state": {"method": "r²SCAN+rVV10", "program": "dft", "energy_above_hull_meV_per_atom": 0, "band_gap_eV": 5.5, "magnetic_order": "none"}, "notes_on_the_results": {"notes": ["The gap with spin–orbit coupling is HSE06's, less the 0.02 eV that the coupling takes from the gap in r²SCAN on this structure."], "on_the_method": {"known_error": "In our tests on 19 halides to which it gave over 6 eV, HSE06 was 2 eV narrower than the measured gap on average."}}, "run_times": {"this_property": ["HSE06 single point with band energies (24 atoms, 12 k-points, bands at 8 k-points): 50 s on 16 vCPUs (AMD EPYC).", "r²SCAN single point (24 atoms, 18 k-points): 23 s on 4 vCPUs (AMD EPYC).", "r²SCAN single point (24 atoms, 60 k-points): 30 s on 16 vCPUs (Intel Xeon).", "r²SCAN single point with band energies (24 atoms, 18 k-points, bands at 37 k-points): 16 s on 16 vCPUs (AMD EPYC).", "r²SCAN single point with band energies, 2 runs (24 atoms, 18 k-points): 23 s (bands at 8 k-points) and 34 s (bands at 7 k-points) on 4 vCPUs (AMD EPYC).", "r²SCAN+SOC single point with band energies (24 atoms, 18 k-points, with a search for the band edges over many further k-points): 29 s on 16 vCPUs (AMD EPYC).", "Together these used 39 vCPU-minutes.", "Of these, the runs added for a study of the band edges with spin–orbit coupling (methods run: r²SCAN, r²SCAN+SOC) used 25 vCPU-minutes.", "A calculation may also rest on runs that weren't added for it."]}}